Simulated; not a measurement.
{"formula": "YbNiIn4", "space_group": "Cmcm", "property": "Bader charges", "method": {"name": "r²SCAN, with Bader's analysis of the density", "program": "our DFT code", "known_error": "In our tests on over 100 crystals, our DFT code's and VASP's mean charges of an element differed by 0.01 e in the median, and by about 0.3 e at most, in perchlorates, where our DFT code's match a calculation with all the electrons."}, "notes": ["Sites are numbered by element in the order of the structure's list, and are given only where an element's atoms differ by 0.05 e or more.", "A Bader charge is not an oxidation state: in a salt it's usually smaller, and in an alloy it also counts how the atoms share the space.", "Our own script averages the atoms' charges, and gives any maximum of the density on a bond between two like atoms of a non-metal or metalloid to those atoms.", "Electrons between the atoms, as in an electride, count as an atom's unless the density has a maximum there.", "The values leave out spin–orbit coupling.", "The remaining notes are on the crystal's structure and ground state.", "r²SCAN binds trivalent Yb too weakly, by about 0.6 eV for each Yb atom beyond its usual error, and divalent YbCl₂ by 0.4, in our tests against measurement. It also puts Yb's filled 4f levels too high, which narrows the gap of a compound of divalent Yb or closes it."], "caution": "The crystal's structure or ground state is in some doubt; see the notes after the results.", "structure": {"cell": {"a": 4.38, "b": 16.515, "c": 7.27}, "sites": [["Yb", "4c", 0, 0.3756, 0.25], ["Ni", "4c", 0, 0.7266, 0.25], ["In", "4a", 0, 0, 0], ["In", "4c", 0, 0.5716, 0.25], ["In", "8f", 0, 0.1873, 0.0474]], "relaxed_in": "r²SCAN", "starting_structure": "a calculated one from the Materials Project"}, "values": {"mean_charges_e": {"Yb": 1.35, "Ni": -0.69, "In": -0.17}, "charges_of_unlike_sites_e": {"In1": -0.33, "In2": -0.15, "In3": -0.09}, "mean_basin_volumes_Å3": {"Yb": 18.1, "Ni": 16.6, "In": 24.2}}, "ground_state": {"method": "r²SCAN", "program": "our DFT code", "energy_above_hull_meV_per_atom": 5, "magnetic_order": "none"}, "notes_on_the_results": {"notes": ["The remaining notes are on the crystal's structure and ground state.", "The crystal's relaxation began in space group P2_1/m with 12 atoms in the primitive cell, and ended within 0.03 Å of the higher symmetry of space group Cmcm.", "Spin–orbit coupling takes the ground state's density of states at the Fermi level from 0.46 to 0.73 per eV per atom. So large a change may come from a sharp peak, and is then unreliable."]}, "run_times": {"this_property": ["Our DFT code, r²SCAN single point with Bader charges (12 atoms, 330 k-points): 27 s on 16 vCPUs (AMD EPYC)."]}}